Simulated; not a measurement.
{"formula": "La3SbAs2", "space_group": "Immm", "property": "electric field gradients and quadrupole couplings", "method": {"name": "r²SCAN+rVV10", "program": "dft", "known_error": "In our tests on 74 crystals, 83 quadrupole couplings of various elements lay typically 10% from the measured ones, and within 25% four times in five, though small ones can be far off."}, "notes": ["The gradients are for atoms at rest. Vzz is the tensor's principal value of largest size. A coupling is the size of eQVzz/h, for the isotope's tabulated quadrupole moment Q (Stone, IAEA, INDC(NDS)-0833, 2021). A site's number counts its element's sites in the structure's order.", "Spin–orbit coupling is left out, which can move the gradients at and beside Sb. In our tests it moved some heavy elements' by next to nothing, and Bi's in Bi₂Se₃ by over half."], "caution": "Some of these results are doubtful; see the notes after them.", "values": {"sites": {"La1": {"Vzz_1e21_V_per_m2": -1.6, "asymmetry": 0.13, "isotope": "139La", "quadrupole_coupling_size_MHz": 7.95, "highest_NQR_line_MHz": 1.7}, "La2": {"Vzz_1e21_V_per_m2": 1.85, "asymmetry": 0.29, "isotope": "139La", "quadrupole_coupling_size_MHz": 9.23, "highest_NQR_line_MHz": 1.96}, "Sb": {"Vzz_1e21_V_per_m2": -1.84, "asymmetry": 0.29, "isotope": "121Sb", "quadrupole_coupling_size_MHz": 24.1, "highest_NQR_line_MHz": 7.12}, "As": {"Vzz_1e21_V_per_m2": 1.36, "asymmetry": 0.11, "Vzz_axis": "along b (towards a neighbouring La)", "isotope": "75As", "quadrupole_coupling_size_MHz": 10.3, "highest_NQR_line_MHz": 5.14}}}, "structure": {"cell": {"a": 4.436, "b": 6.314, "c": 13.371}, "sites": [["La", "2a", 0, 0, 0], ["La", "4i", 0, 0, 0.3241], ["Sb", "2d", 0.5, 0, 0.5], ["As", "4j", 0.5, 0, 0.165]], "relaxed_in": "r²SCAN+rVV10", "starting_structure": "a calculated one from the Alexandria database"}, "ground_state": {"method": "r²SCAN+rVV10", "program": "dft", "energy_above_hull_meV_per_atom": 24, "magnetic_order": "none"}, "notes_on_the_results": {"notes": ["By Löwdin's projections, As's p orbital along the axis of Vzz holds 1.33 electrons, and the two across it 1.33 each on average. These counts move charge from anions to cations, so they compare only between sites with like neighbours, and to about 0.03 electron. In our tests an imbalance of under 0.2 electron followed the gradient poorly.", "At La1, La2 and Sb, a coarser mesh of k-points may change the gradient by up to a quarter, or by 0.04 × 10²¹ V/m² where it is small.", "The remaining notes are on the crystal's structure and ground state.", "The ground state's bands, in r²SCAN+rVV10, touch or overlap only slightly, and that functional can close a real gap."]}, "run_times": {"this_property": ["r²SCAN+rVV10 single point with electric field gradients, 2 runs (6 atoms): 11 s (1,080 k-points) and 24 s (2,560 k-points) on 16 vCPUs (AMD EPYC).", "r²SCAN+rVV10 single point (6 atoms, 480 k-points): 35 s on 4 vCPUs (AMD EPYC).", "Together these used 12 vCPU-minutes."]}}